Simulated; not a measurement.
{"formula": "Ti3ZnAl2", "space_group": "P4/mmm", "property": "relaxed structure and formation energy", "method": {"name": "r²SCAN", "program": "dft", "known_error": "On alloys and other crystals with few anions or none in our tests, it missed measured formation enthalpies by 0.05 eV per atom and volumes by 1.5% on average. Its competing phases and elements may have used any of our builds. Put on one zero, their energies agreed within 0.13 meV per atom in nine of ten, but about one magnetic run in fifty ended in another state."}, "notes": ["A learned potential took the relaxation's first steps, and DFT finished it. No distortion of lower symmetry was looked for, except any that an order of spins or orbitals brings, so the crystal may be unstable against one.", "The hull is built from a list of measured and predicted phases of these elements, in the same method. Most of those were relaxed by a learned potential and then loosely by DFT, which in a few left the potential's cell as it was.", "In our tests the cohesive energies of 22 transition metals missed by 0.4 eV per atom on average, and a compound carries its elements' errors in proportion.", "The states at the Fermi level are averaged over about 0.1 eV.", "A label such as Ti1 counts that element's sites, in the structure's order.", "The formation energy is relative to ω-Ti (lower in r²SCAN than its usual form), hcp Zn and fcc Al.", "Our list of phases has no other structure of this formula, so none was compared.", "r²SCAN can give a metal moments that are too large, or that the real one lacks, and can choose the wrong order."], "caution": "Some of these results are doubtful; see the notes after them.", "structure": {"cell": {"a": 2.808, "c": 12.094}, "sites": [["Ti", "1a", 0, 0, 0], ["Ti", "2g", 0, 0, 0.3382], ["Zn", "1d", 0.5, 0.5, 0.5], ["Al", "2h", 0.5, 0.5, 0.1682]], "relaxed_in": "r²SCAN", "before_relaxation": {"source": "a calculated one from the Alexandria database", "space_group": "P4/mmm", "cell": {"a": 2.814, "c": 12.078}, "sites": [["Ti", "1a", 0, 0, 0], ["Ti", "2g", 0, 0, 0.336], ["Zn", "1d", 0.5, 0.5, 0.5], ["Al", "2h", 0.5, 0.5, 0.1692]]}}, "values": {"formation_energy_eV_per_atom": -0.388, "energy_above_hull_meV_per_atom": 0, "cohesive_energy_eV_per_atom": 4.17, "band_gap_eV": 0.0, "states_at_fermi_level_per_eV_per_atom": 0.49, "unenhanced_sommerfeld_coefficient_mJ_per_K2_per_mol_of_atoms": 1.15, "density_g_per_cm3": 4.58, "volume_Å3_per_atom": 15.89, "magnetic_order": "ferromagnetic", "kind_of_order_is_decided_in_this_method": false, "net_moment_μB_per_formula_unit": 1.88, "dimensions_of_bonding": 3, "is_polar": false, "nearest_neighbours_Å": {"Ti–Zn": 2.79, "Al–Al": 2.81, "Ti–Ti": 2.81}, "neighbours": {"Ti1": "4 Ti at 2.81 Å and 8 Al at 2.84 Å [cuboctahedron]", "Ti2": "4 Zn at 2.79 Å, 4 Ti at 2.81 Å and 4 Al at 2.86 Å [cuboctahedron]", "Zn": "8 Ti at 2.79 Å and 4 Zn at 2.81 Å [cuboctahedron]", "Al": "4 Al at 2.81 Å and 8 Ti (4 at 2.84 and 4 at 2.86 Å) [cuboctahedron]"}, "lowest_mixture_of_other_formulas": [{"formula": "Ti4ZnAl3", "space_group": "P4/mmm", "share_of_atoms": 0.833, "formation_energy_eV_per_atom": -0.401, "structure_is_from": "Alexandria"}, {"formula": "Ti4Zn3Al", "space_group": "Pmmm", "share_of_atoms": 0.167, "formation_energy_eV_per_atom": -0.311, "structure_is_from": "Alexandria"}], "energy_above_that_mixture_meV_per_atom": -2}, "notes_on_the_results": {"notes": ["The relaxed crystal is itself among the listed phases, one from Alexandria.", "The magnetic order is undecided, since the lowest states are too close to rank with confidence."]}, "run_times": {"relaxation_and_ground_state": ["The learned potential PET-MAD, first guess at the structure, which DFT may not use (6 atoms): 15 s on 4 vCPUs (AMD EPYC).", "r²SCAN single point, 13 runs: from 5 s (6 atoms, 484 k-points, light settings) to 27 s (12 atoms, 256 k-points, spin-polarised, light settings) on 4 vCPUs (AMD EPYC), summing to 3.1 min.", "r²SCAN single point, 8 runs (spin-polarised): from 10 s (12 atoms, 256 k-points, light settings) to 34 s (24 atoms, 256 k-points) on 16 vCPUs (AMD EPYC), summing to 2.2 min.", "r²SCAN relaxation, 4 runs (spin-polarised): from 13 s (6 atoms, 392 k-points, 5 steps) to 55 s (24 atoms, 256 k-points, 5 steps) on 16 vCPUs (AMD EPYC), summing to 1.9 min.", "r²SCAN single point with band energies (6 atoms, 1,024 k-points, bands at 238 k-points, spin-polarised): 11 s on 16 vCPUs (AMD EPYC).", "Together these used 83 vCPU-minutes."]}}